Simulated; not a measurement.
{"formula": "Cu6GaAl3", "space_group": "P2_1/m", "property": "plasma frequency and Fermi velocity", "method": {"name": "r²SCAN", "program": "The DFT code and BoltzTraP2 26.3.1", "known_error": "In our tests on 28 metals, its plasma frequencies missed the measured ones by 13% in the median and were mostly too high, most of all in the magnets Fe and FeSn, at 1.7 and 2.6 times the measured."}, "notes": ["BoltzTraP2 interpolated the bands from 4512 irreducible k-points. The sums over the Fermi surface are at 300 K, without spin–orbit coupling. The plasma frequency is Drude's, unscreened. All electrons are taken to have one mean free path λ, which isn't calculated. Correlations that make electrons heavier are left out."], "values": {"plasma_frequency_eV": 6.61, "rms_fermi_velocity_1e5_m_per_s": 9.76, "resistivity_times_mean_free_path_1e-16_ohm_m2": 11.3, "lowest_plasma_frequency_eV": 6.26, "highest_plasma_frequency_eV": 7.02, "resistivity_times_mean_free_path_along_best_axis_1e-16_ohm_m2": 10.1, "resistivity_times_mean_free_path_along_worst_axis_1e-16_ohm_m2": 12.5}, "structure": {"cell": {"a": 7.008, "b": 4.202, "c": 9.337, "beta": 113.16}, "sites": [["Cu", "2e", 0.0699, 0.25, 0.3783], ["Cu", "2e", 0.2618, 0.25, 0.9715], ["Cu", "2e", 0.3642, 0.25, 0.272], ["Cu", "2e", 0.4612, 0.25, 0.5691], ["Cu", "2e", 0.6636, 0.25, 0.1701], ["Cu", "2e", 0.8626, 0.25, 0.7683], ["Ga", "2e", 0.5689, 0.25, 0.868], ["Al", "2e", 0.1578, 0.25, 0.6786], ["Al", "2e", 0.7476, 0.25, 0.4714], ["Al", "2e", 0.9728, 0.25, 0.0854]], "relaxed_in": "r²SCAN", "starting_structure": "a calculated one from the Alexandria database"}, "ground_state": {"method": "r²SCAN", "program": "dft", "energy_above_hull_meV_per_atom": 26, "magnetic_order": "none"}, "notes_on_the_results": {"notes": ["The plasma frequency is 7.02 eV along b, 6.53 at 9° from [101] and 6.26 at 9° from [10−1], with a root mean square of 6.61. On their own k-mesh, these sums have 0.22 states per eV and atom at the Fermi level.", "The resistivity times λ is 10.1 × 10⁻¹⁶ Ω m² along b, 11.6 at 8° from [101] and 12.5 at 10° from [10−1], with a harmonic mean of 11.3."]}, "run_times": {"this_property": ["r²SCAN single point with band energies, 18 runs (20 atoms, 192 k-points): from 30 s (bands at 216 k-points) to 2.0 min (bands at 564 k-points) on 16 vCPUs, summing to 20 min.", "BoltzTraP2, band interpolation and Boltzmann transport, 4 runs (20 atoms, 8 bands): from 11 s (88 irreducible k-points) to 25 s (1,634 irreducible k-points) on 4 vCPUs (AMD EPYC), summing to 64 s.", "BoltzTraP2, band interpolation and Boltzmann transport (20 atoms, 8 bands, 4,512 irreducible k-points): 85 s on 32 vCPUs (AMD EPYC).", "Together these used 6.2 vCPU-hours."]}}